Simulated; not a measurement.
{"formula": "C18H18N2S2", "space_group": "Cc", "property": "effective masses", "method": {"name": "r²SCAN+rVV10 without spin–orbit coupling or phonons, as the bare bands' conductivity masses, averaged over each edge's carriers at 300 K", "program": "The DFT code and BoltzTraP2 26.3.1"}, "notes": ["A carrier's mass is the harmonic mean over directions.", "The distance to the next band is the least at one k-point, among the states within 0.1 eV of the edge.", "A density-of-states mass gives the effective density of states at 300 K, and can lie under the conductivity mass where a band isn't parabolic.", "Values are capped at 50 mₑ. A heavier mass is only rough, and the interpolation's noise can make it far too light.", "Coordinates of k are in the reciprocal axes of the conventional cell.", "The remaining notes are on the crystal's structure and ground state.", "In a crystal of molecules, the gap in r²SCAN+rVV10 was typically 35 to 45% narrower than by G₀W₀ in our tests."], "structure": {"cell": {"a": 34.282, "b": 5.356, "c": 8.784, "beta": 102.61}, "sites": [["C", "4a", 0, 0.0199, 0], ["C", "4a", 0.0078, 0.3824, 0.1716], ["C", "4a", 0.0402, 0.0424, 0.9973], ["C", "4a", 0.0482, 0.4044, 0.1696], ["C", "4a", 0.064, 0.232, 0.0814], ["C", "4a", 0.1365, 0.2868, 0.4994], ["C", "4a", 0.1453, 0.0829, 0.4146], ["C", "4a", 0.167, 0.4447, 0.5741], ["C", "4a", 0.1847, 0.036, 0.4061], ["C", "4a", 0.2065, 0.4018, 0.5637], ["C", "4a", 0.2151, 0.194, 0.4807], ["C", "4a", 0.2388, 0.4217, 0.1402], ["C", "4a", 0.3132, 0.3874, 0.3531], ["C", "4a", 0.3696, 0.322, 0.5764], ["C", "4a", 0.4079, 0.42, 0.5369], ["C", "4a", 0.4437, 0.2706, 0.6113], ["C", "4a", 0.4458, 0.068, 0.7093], ["C", "4a", 0.4832, 0.3071, 0.587], ["H", "4a", 0.0532, 0.0875, 0.428], ["H", "4a", 0.0665, 0.4493, 0.7345], ["H", "4a", 0.0953, 0.2417, 0.0779], ["H", "4a", 0.106, 0.3237, 0.5077], ["H", "4a", 0.1216, 0.0394, 0.8551], ["H", "4a", 0.1604, 0.3965, 0.1411], ["H", "4a", 0.1917, 0.1238, 0.8409], ["H", "4a", 0.2269, 0.2687, 0.1977], ["H", "4a", 0.2459, 0.1552, 0.4754], ["H", "4a", 0.2549, 0.3451, 0.0566], ["H", "4a", 0.3253, 0.3979, 0.0499], ["H", "4a", 0.3659, 0.1242, 0.5469], ["H", "4a", 0.3704, 0.3429, 0.7008], ["H", "4a", 0.4044, 0.415, 0.4096], ["H", "4a", 0.4119, 0.3824, 0.0699], ["H", "4a", 0.4228, -0.0188, 0.7581], ["H", "4a", 0.482, 0.3724, 0.9352], ["H", "4a", 0.4935, 0.1715, 0.3154], ["N", "4a", 0.3344, 0.4531, 0.4931], ["N", "4a", 0.4843, 0.0228, 0.2457], ["S", "4a", 0.274, 0.4006, 0.7843], ["S", "4a", 0.3233, 0.1387, 0.2531]], "relaxed_in": "r²SCAN+rVV10", "starting_structure": "a measured one from the Crystallography Open Database"}, "values": {"electron_mass_mₑ": 3.3, "electron_masses_by_direction_mₑ": {"along b": 2.0, "along c": 2.4, "normal to the bc plane": "over 50"}, "electron_density_of_states_mass_mₑ": 3.0, "effective_density_of_conduction_states_at_300_K_per_cm3": 1.3e+20, "conduction_bottom_at": "zone-boundary point k = (0.5, 0.5, 0)", "distance_to_the_next_conduction_band_eV": 0.09, "hole_mass_mₑ": 13, "hole_masses_by_direction_mₑ": {"along c": 6.7, "along b": 12, "normal to the bc plane": "over 50"}, "hole_density_of_states_mass_mₑ": 8.7, "effective_density_of_valence_states_at_300_K_per_cm3": 6.4e+20, "valence_top_at": "near k = (0, 0.37, 0)", "distance_to_the_next_valence_band_eV": 0.0}, "ground_state": {"method": "r²SCAN+rVV10", "program": "dft", "energy_above_hull_meV_per_atom": 157, "magnetic_order": "none"}, "notes_on_the_results": {"notes": ["Electrons, whose edge lies at the zone-boundary point k = (0.5, 0.5, 0): 1.99 mₑ along b, 2.44 along c and 3200 normal to the bc plane, with a harmonic mean of 3.29. Their density-of-states mass, with all bands and valleys, is 3.00 mₑ. At the edge's own wavevector, the next band lies 0.22 eV higher. Among the states within 0.1 eV of the edge, that vertical distance falls to about 0.09 eV.", "The valence band comes within 0.02 eV of its top at the zone-boundary point k = (0.5, 0.5, 0) too.", "Holes, whose edge lies at a point near k = (0, 0.37, 0): 6.66 mₑ along c, 12.1 along b and 550 normal to the bc plane, with a harmonic mean of 12.8. Their band comes within 0.02 eV of that edge at the zone-boundary point k = (0.5, 0.5, 0), where the gap counts as direct. Their density-of-states mass, with all bands and valleys, is 8.66 mₑ. At the edge's own wavevector, the next band lies 0.17 eV lower. Among the states within 0.1 eV of the edge, that vertical distance falls to zero."], "on_the_method": {"known_error": "We have no test on crystals of molecules or on bands as narrow as its electrons' and holes', whose masses depend strongly on the functional, and whose real carriers often hop as small polarons."}}, "run_times": {"this_property": ["r²SCAN+rVV10 single point with band energies, 6 runs (80 atoms, 15 k-points): from 17 s (bands at 1 k-point) to 3.0 min (bands at 320 k-points) on 16 vCPUs, summing to 9.7 min.", "BoltzTraP2, band interpolation and Boltzmann transport (80 atoms, 8 bands, 223 irreducible k-points): 3 s on 4 vCPUs (Intel Xeon).", "Together these used 2.6 vCPU-hours."]}}